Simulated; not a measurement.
{"formula": "Eu2Mn5Al12", "space_group": "R-3m", "property": "dilute substitutional solute", "of": {"solute": "Rh"}, "method": {"name": "r²SCAN supercell, relaxed in a fixed cell and corrected for its strain", "program": "dft", "known_error": "In pure non-magnetic metals, plain r²SCAN missed 22 measured heats of solution by 0.13 eV on average and up to 0.5, 32 changes of volume by 0.6 Å³ and up to 3.8, with transition metals' the worst, and 18 bindings with a vacancy by 0.07 eV and up to 0.2, and all three heats at saturation were 0.3 to 0.7 eV too high; no compound was checked; no magnet was checked in this functional."}, "notes": ["An element's sites are numbered in the order in which the structure lists them.", "The remaining notes are on the crystal's structure and ground state.", "r²SCAN puts Eu's filled 4f levels too high, which narrows the gap of a compound of divalent Eu or closes it, and its volume can be 5% too small.", "r²SCAN can give a metal moments that are too large, or that the real one lacks, and can choose the wrong order."], "caution": "The crystal's structure or ground state is in some doubt; see the notes after the results.", "values": {"replaces": "Mn", "site": ["Mn", "9d", 0.5, 0, 0.5], "heat_of_solution_from_its_element_eV": -2.36, "chemical_potential_of_the_replaced_atom_for_that_heat_from_its_element_eV": -0.49, "heat_of_solution_at_saturation_eV": 0.21, "change_of_volume_Å3_per_solute_atom": 0.0}, "structure": {"cell": {"a": 9.122, "c": 13.348}, "sites": [["Eu", "6c", 0, 0, 0.3459], ["Mn", "6c", 0, 0, 0.0989], ["Mn", "9d", 0.5, 0, 0.5], ["Al", "18f", 0.285, 0, 0], ["Al", "18h", 0.1574, 0.8426, 0.1827]], "relaxed_in": "r²SCAN", "starting_structure": "a calculated one from the Materials Project"}, "ground_state": {"method": "r²SCAN", "program": "dft", "energy_above_hull_meV_per_atom": 19, "magnetic_order": "ferrimagnetic", "kind_of_order_is_decided_in_this_method": false}, "notes_on_the_results": {"notes": ["One atom of Rh took the place of one of Mn or Al or Eu in a ferrimagnetic supercell of 76 atoms that repeats every 11.4 Å, and the atoms were relaxed in the fixed cell. Each of eight unlike sites was calculated.", "Its heat of solution on Mn2 is −2.36 eV, counted from fcc Rh (space group Fm-3m), so dissolving it gives off heat. That is for the growth of the host that favours the solute most, with a chemical potential, counted from the element at 0 K, of −0.49 eV for Mn, in equilibrium with solid Mn₃Al₅ from Alexandria and solid MnAl from the Materials Project. The heat would be −1.88 eV on Mn1, −1.72 eV on Mn1, −1.61 eV on Al2, −1.61 eV on Al1, −1.49 eV on Al2, 0.82 eV on Eu and 0.97 eV on Eu, in the growth that favours each. At saturation the heat on Mn2 is 0.21 eV, with chemical potentials, counted from the elements at 0 K, of −2.58 eV for Rh and −0.49 eV for Mn, in equilibrium with solid EuAl₂ from the Materials Project, solid Mn₃Al₅ from Alexandria, solid MnAl from the Materials Project and solid EuRh₂Al₁₀ (structure by analogy). That heat depends on how stable solid Mn₃Al₅ and solid EuRh₂Al₁₀ really are, for which only a predicted structure was used. The higher the heat at saturation, the less dissolves.", "With the Rh on Mn2, relaxing moves the nearest atoms: 8 Al by under 0.01 Å on average; 2 Mn by 0.04 Å outwards on average. The Rh stays on the site, and as nearest neighbours has 8 Al at 2.59 Å and 2 Mn at 2.76 to 2.90 Å. By the cell's stress and the host's bulk modulus, each atom of Rh would hardly change the crystal's volume, by 0.0 Å³. The Rh has next to no moment. It changes the crystal's net moment by −2.07 μB.", "On Mn1 the Rh would change the volume by +0.8 Å³, has next to no moment, and has 4 Mn at 2.65 to 2.84 Å and 9 Al at 2.68 to 2.89 Å. On Mn1 it would change the volume by +2.6 Å³, has a moment of 0.41 μB along the host's, and has 4 Mn at 2.66 to 2.80 Å and 9 Al at 2.67 to 2.90 Å. On Al2 it would change the volume by −0.9 Å³, has next to no moment, and has 6 Al at 2.64 to 2.68 Å and 3 Mn at 2.66 to 2.79 Å. On Al1 it would change the volume by +0.0 Å³, has a moment of 0.12 μB along the host's, and has 6 Al at 2.49 to 2.67 Å and 4 Mn at 2.69 to 2.96 Å. On Eu it would change the volume by −5.2 Å³, ends 1.28 Å off the site, has next to no moment, and has 4 Al at 2.43 to 2.54 Å.", "No site between the atoms was calculated. Each cell was relaxed again after the Rh had been pushed 0.3 Å off its place, so that no symmetry could hold it. That lowered the cell's energy by 0.72 eV for the lone Rh on Eu and 0.28 eV for the lone Rh on Eu, and the results above are for those forms. A lower form may still have been missed. Zero-point motion and the entropy of vibrations are left out.", "The remaining notes are on the crystal's structure and ground state.", "The magnetic order is undecided, since the lowest states are too close to rank with confidence.", "In its magnetic order, a distortion shifts atoms by up to 0.08 Å, which is averaged out in the structure that is given."]}, "run_times": {"this_property": ["Choice of a supercell: 3 s on 16 vCPUs (AMD EPYC).", "r²SCAN single point, 33 runs (spin-polarised): from 34 s (19 atoms, 500 k-points) to 22 min (76 atoms, 5×5×5 k-mesh) on 16 vCPUs, summing to 2.5 h.", "r²SCAN relaxation in a fixed cell, 26 runs (76 atoms, 3×3×3 k-mesh, spin-polarised): from 2.1 min (6 steps) to 11 min (12 steps) on 16 vCPUs, summing to 2.2 h.", "Together these used 75 vCPU-hours.", "Its runs, timed or not, include those on the perfect crystal, but not any shared ones behind its elements' energies and its competing phases."]}}